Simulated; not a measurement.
{"formula": "Fr2HfSe3", "space_group": "Cmcm", "property": "relaxed structure and formation energy", "method": {"name": "r²SCAN+rVV10", "program": "dft", "known_error": "On compounds with a large volume per atom in our tests, it missed measured formation enthalpies by 0.06 eV per atom and volumes by 1.7% on average."}, "notes": ["A learned potential took the relaxation's first steps, and DFT finished it. No distortion of lower symmetry was looked for, except any that an order of spins or orbitals brings, so the crystal may be unstable against one.", "The values with spin–orbit coupling rest on a further run, with no atom moved. All the others leave it out.", "The hull is built from a list of measured and predicted phases of these elements, in the same method. Most of those were relaxed by a learned potential and then loosely by DFT, which in a few left the potential's cell as it was.", "A label such as Se1 counts that element's sites, in the structure's order.", "Our list of phases has no other structure of this formula, so none was compared.", "Nearly all the compounds of Fr from which the hull is built are copies of like elements' compounds, so a missing competing phase is likelier than usual.", "Francium has no stable isotope, so this crystal is radioactive.", "The gap in r²SCAN+rVV10 is typically 20 to 30% too narrow, by our tests."], "values": {"formation_energy_eV_per_atom": -1.579, "energy_above_hull_meV_per_atom": 0, "band_gap_eV": 1.95, "gap_is_direct": true, "least_direct_gap_eV": 1.95, "density_g_per_cm3": 6.31, "volume_Å3_per_atom": 37.77, "magnetic_order": "none", "formation_energy_with_spin_orbit_eV_per_atom": -1.581, "band_gap_with_spin_orbit_eV": 1.92, "least_direct_gap_with_spin_orbit_eV": 1.92, "dimensions_of_bonding": 3, "is_polar": false, "nearest_neighbours_Å": {"Hf–Se": 2.47, "Fr–Se": 3.66}, "neighbours": {"Fr": "7 Se at 3.66 to 4.10 Å and 1 Fr at 4.08 Å [1 more Se at 4.88 Å]", "Hf": "5 Se (1 at 2.47 and 4 at 2.63 Å) [HfSe₅ square pyramid]", "Se1": "1 Hf at 2.47 Å and 6 Fr (2 at 3.74 and 4 at 4.10 Å)", "Se2": "2 Hf at 2.63 Å (95° apart) and 4 Fr (2 at 3.66 and 2 at 3.72 Å)"}, "shortest_distances_of_other_pairs_Å": {"Hf–Hf": 3.86}, "lowest_mixture_of_other_formulas": [{"formula": "Fr4HfSe4", "space_group": "I-42m", "share_of_atoms": 0.75, "formation_energy_eV_per_atom": -1.465, "structure_is_by_analogy": true}, {"formula": "HfSe2", "space_group": "P-3m1", "share_of_atoms": 0.25, "formation_energy_eV_per_atom": -1.545, "structure_is_from": "the Materials Project"}], "energy_above_that_mixture_meV_per_atom": -94}, "structure": {"cell": {"a": 13.254, "b": 9.633, "c": 7.1}, "sites": [["Fr", "8g", 0.1541, 0.1611, 0.25], ["Hf", "4c", 0, 0.5793, 0.25], ["Se", "4c", 0, 0.8357, 0.25], ["Se", "8e", 0.3653, 0, 0]], "relaxed_in": "r²SCAN+rVV10", "before_relaxation": {"source": "a guess, made by putting other elements into another crystal's structure, with its cell estimated from like compounds, by learned potentials and a fit to DFT's volumes", "space_group": "Cmcm", "cell": {"a": 13.34, "b": 9.651, "c": 7.243}, "sites": [["Fr", "8g", 0.156, 0.1626, 0.25], ["Hf", "4c", 0, 0.5808, 0.25], ["Se", "4c", 0, 0.8397, 0.25], ["Se", "8e", 0.3644, 0, 0]]}}, "notes_on_the_results": {"notes": ["Through its 5 Se, Hf shares edges with 2 Hf. That count leaves out Fr.", "The formation energy is relative to bcc Fr (a calculated form, as the solid has never been made), hcp Hf and trigonal Se.", "The relaxed crystal is itself among the listed phases, one built by analogy with a form of Cs₂ZrSe₃.", "No moments survive from a start with parallel spins.", "The band gap is direct, at the zone-boundary point k = (1, 0, 0). Here k is in the reciprocal axes of the conventional cell."]}, "run_times": {"relaxation_and_ground_state": ["The learned potential PET-MAD, first guess at the structure, which DFT may not use (12 atoms): 14 s on 4 vCPUs (Intel Xeon).", "r²SCAN+rVV10 single point, 2 runs (12 atoms): 52 s (16 k-points) and 2.0 min (24 k-points, spin-polarised) on 4 vCPUs (Intel Xeon).", "r²SCAN+rVV10 relaxation, 2 runs (12 atoms): 36 s (90 k-points, 2 steps) and 60 s (24 k-points, 8 steps) on 16 vCPUs (Intel Xeon).", "r²SCAN+rVV10 single point with band energies (12 atoms, 24 k-points, bands at 58 k-points): 26 s on 16 vCPUs (AMD EPYC).", "r²SCAN+rVV10 single point with band energies (12 atoms, 24 k-points, bands at 4 k-points): 63 s on 4 vCPUs (Intel Xeon).", "r²SCAN+rVV10+SOC single point with band energies (12 atoms, 16 k-points, bands at 10 k-points): 91 s on 16 vCPUs (Intel Xeon).", "Together these used 73 vCPU-minutes."]}}